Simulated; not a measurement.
{"formula": "AgInGa", "space_group": "Pmmm", "property": "relaxed structure and formation energy", "method": {"name": "r²SCAN", "program": "dft", "known_error": "On alloys and other crystals with few anions or none in our tests, it missed measured formation enthalpies by 0.05 eV per atom and volumes by 1.5% on average. Its competing phases and elements may have used any of our builds. Put on one zero, their energies agreed within 0.13 meV per atom in nine of ten, but about one magnetic run in fifty ended in another state."}, "notes": ["A learned potential took the relaxation's first steps, and DFT finished it. No distortion of lower symmetry was looked for, except any that an order of spins or orbitals brings, so the crystal may be unstable against one.", "The hull is built from a list of measured and predicted phases of these elements, in the same method. Most of those were relaxed by a learned potential and then loosely by DFT, which in a few left the potential's cell as it was.", "In our tests the cohesive energies of 22 transition metals missed by 0.4 eV per atom on average, and a compound carries its elements' errors in proportion.", "The states at the Fermi level are averaged over about 0.1 eV.", "The formation energy is relative to fcc Ag, tetragonal In and α-Ga.", "Our list of phases has no other structure of this formula, so none was compared."], "caution": "Some of these results are doubtful; see the notes after them.", "values": {"formation_energy_eV_per_atom": 0.022, "energy_above_hull_meV_per_atom": 63, "cohesive_energy_eV_per_atom": 2.68, "band_gap_eV": 0.0, "states_at_fermi_level_per_eV_per_atom": 0.3, "unenhanced_sommerfeld_coefficient_mJ_per_K2_per_mol_of_atoms": 0.71, "density_g_per_cm3": 7.81, "volume_Å3_per_atom": 20.71, "magnetic_order": "none", "dimensions_of_bonding": 3, "is_polar": false, "nearest_neighbours_Å": {"Ga–Ga": 2.54, "Ag–Ga": 2.81, "In–In": 2.84}, "neighbours": {"Ag": "4 Ga at 2.81 Å, 3 Ag (1 at 2.86 and 2 at 3.02 Å) and 4 In at 2.94 Å", "In": "3 In (1 at 2.84 and 2 at 3.02 Å), 4 Ag at 2.94 Å and 2 Ga at 3.26 Å", "Ga": "3 Ga (1 at 2.54 and 2 at 3.02 Å), 4 Ag at 2.81 Å and 2 In at 3.26 Å"}, "lowest_mixture_of_other_formulas": [{"formula": "AgIn2", "space_group": "Fm-3m", "share_of_atoms": 0.4, "formation_energy_eV_per_atom": -0.066, "structure_is_by_analogy": true}, {"formula": "Ga", "share_of_atoms": 0.333}, {"formula": "Ag3In", "space_group": "Pmmn", "share_of_atoms": 0.267, "formation_energy_eV_per_atom": -0.054, "structure_is_by_analogy": true}], "energy_above_that_mixture_meV_per_atom": 63}, "structure": {"cell": {"a": 3.024, "b": 6.314, "c": 6.509}, "sites": [["Ag", "2q", 0, 0, 0.2804], ["In", "2o", 0.5, 0.2747, 0], ["Ga", "2p", 0.5, 0.2989, 0.5]], "relaxed_in": "r²SCAN", "before_relaxation": {"source": "a calculated one from the Alexandria database", "space_group": "P2/m", "cell": {"a": 6.325, "b": 3.025, "c": 6.805, "beta": 104.49}, "sites": [["Ag", "2m", 0.0138, 0, 0.2181], ["In", "2n", 0.2896, 0.5, 0.5804], ["Ga", "2n", 0.3197, 0.5, 0.068]]}}, "notes_on_the_results": {"notes": ["The crystal's relaxation moved far from the starting structure.", "The crystal's relaxation began in space group P2/m with 6 atoms in the primitive cell, and ended within 0.03 Å of the higher symmetry of space group Pmmm.", "The AgIn₂ in the mixture lies 19 meV per atom below a measured form, which is in space group I4/mcm (COD 1509415).", "No lower state came from starting with parallel spins."]}, "run_times": {"relaxation_and_ground_state": ["The learned potential PET-MAD, first guess at the structure, which DFT may not use (6 atoms): 17 s on 4 vCPUs (Intel Xeon).", "r²SCAN single point, 4 runs (6 atoms): from 11 s (72 k-points, spin-polarised) to 18 s (252 k-points, spin-polarised, light settings) on 4 vCPUs (AMD EPYC), summing to 55 s.", "r²SCAN relaxation, 3 runs (6 atoms): from 10 s (300 k-points, 10 steps) to 19 s (720 k-points, 8 steps) on 16 vCPUs (AMD EPYC), summing to 47 s.", "r²SCAN single point with band energies (6 atoms, 336 k-points, bands at 456 k-points): 10 s on 16 vCPUs (AMD EPYC).", "Together these used 20 vCPU-minutes."]}}